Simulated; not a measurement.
{"material": "Ir(001) on YF₃(001) (β-YF₃ structure)", "family": "metal films on oxides and halides", "design": {"metal": "Ir(001)", "substrate": "YF3(001)"}, "interface": "Ir(001) on YF₃(001) (β-YF₃ structure)", "metal_structure": "fcc", "model": "A clean film on a clean face, at 0 K. It is strained to a common cell with at least six of its atoms to a layer, and never to a smaller one or a multiple of that, even where the two lattices match, so it usually meets the face at many different sites. The work of adhesion is the work to part them, or twice the metal's surface energy if that is less. The contact angle follows from it by the Young–Dupré equation.", "method": "r²SCAN+rVV10 with PAW at 450 eV, in the DFT code. The learned potential PET-MAD searched for the face's reconstruction and the film's placing, and DFT relaxed the lowest that it found, with the ceramic's lower half held and the film's outer layers rigid. There is no dipole correction. Each material's crystal and surface energy, and an insulator's band edges, were calculated once beforehand, and aren't among this design's timed runs.", "check_against_measurements": {"summary": "The work of adhesion was compared with published wetting, mostly read at second hand (Harding 1970, Ogino 1973, Li 1992, Gladkikh 2015, and others). Nearly all is of liquid drops, whose works were divided by 0.78, the median ratio of the liquids' measured tensions to the calculated surface energies. On 46 pairs, changes were 0.73 J/m² off, against 0.84 for predicting none, but changes of substrate alone were no better than predicting none, and Fe, Co and Ni on silica came out about 1 J/m² too low. So the least change is supported only for a change of metal. A single contact angle, fitted to all pairs, does better, at 0.60. Pairs that reacted in the laboratory were left out, though some are allowed here, such as Ti on MgO. The angle was not scored, and the height and the barrier are unchecked. Three pairs that were found later, on Y₂O₃ and BaTiO₃, were missed by 0.4 to 0.6 J/m², and leave those figures nearly as they are. Only 16 of the listed crystals were compared, so the rest are unchecked, as are films of Sb, Bi and compounds.", "properties": {"work of adhesion": {"bar": "missed, with an error in a change of 0.73 J/m² where at most 0.45 was allowed, and 73% of signs right where 80% were needed", "least_change_taken_as_resolved": "0.8 J/m²"}}, "failed": {"a work of adhesion's change between two substrates": "an error in a change of 0.68 J/m², against a bar of 0.45 and 0.60 for predicting no change"}}, "work_of_adhesion_J_per_m2": 0.88, "work_to_part_J_per_m2": 0.88, "work_to_part_before_sides_relax_J_per_m2": 1.3, "work_to_part_by_PET_MAD_J_per_m2": 0.43, "given_back_as_sides_relax_J_per_m2": {"film": 0.07, "ceramic": 0.35}, "contact_angle_degrees": 139, "metal_surface_energy_J_per_m2": 3.55, "ceramic_surface_energy_mean_of_both_faces_J_per_m2": 1.05, "first_layer_above_highest_ceramic_atom_angstrom": 2.14, "first_layer_to_nearest_ceramic_atom": {"Ir–F": {"least_angstrom": 2.15, "mean_angstrom": 2.78, "film_atoms": 17, "film_atoms_near_the_least": 7, "near_means_within_angstrom": 0.35}, "Ir–Y": {"least_angstrom": 2.91, "mean_angstrom": 3.45, "film_atoms": 17, "film_atoms_near_the_least": 4, "near_means_within_angstrom": 0.35}}, "in_the_top_angstrom_of_a_cell_of_the_bare_face": "3 F and 1 Y", "area_angstrom2": 130.6, "film_principal_strains": [0.0642, -0.0182], "angle_as_laid_between_film_shortest_in_plane_bond_and_face_shortest_repeat_degrees": 24.7, "k_mesh": [4, 2, 1], "electron_barrier_with_HSE06_edges_eV": 4.77, "ceramic_HSE06_gap_on_its_mesh_eV": 10.32, "barrier_range_over_the_middle_atoms_eV": 0.89, "barrier_definition": "The bulk's HSE06 conduction edge, lined up on the electrostatic potential at the slab's middle atoms, less the slab's r²SCAN+rVV10 Fermi level. The range is the span of those atoms' line-ups. That span is between single sites of a thin, relaxed slab, and isn't the mean's error. In 173 test designs the innermost atoms alone moved the mean by at most about 0.25 eV.", "bulk_HSE06_and_r2SCAN_edges_seconds_on_16_CPUs": 31, "crystals": ["YF₃ is indexed in Pnma, with a = 6.364 Å, b = 6.838 Å, c = 4.347 Å, as DFT relaxed it. It started from the Crystallography Open Database's entry 4124705, which PET-MAD relaxed first."], "structure_relaxed_by_PET_MAD": {"cell_angstrom": [[6.364, 0.0, 0.0], [0.0, 20.515, 0.0], [0.0, 0.0, 27.004]], "elements": ["F", "F", "F", "F", "F", "F", "F", "F", "F", "Y", "Y", "Y", "Y", "Y", "Y", "F", "F", "F", "F", "F", "F", "F", "F", "F", "F", "F", "F", "F", "F", "F", "F", "F", "F", "Y", "Y", "Y", "Y", "Y", "Y", "F", "F", "F", "F", "F", "F", "F", "F", "F", "F", "F", "F", "F", "F", "F", "F", "F", "F", "Y", "Y", "Y", "Y", "Y", "Y", "F", "F", "F", "F", "F", "F", "F", "F", "F", "F", "F", "F", "F", "F", "F", "F", "F", "F", "Y", "Y", "Y", "Y", "Y", "Y", "F", "F", "F", "F", "F", "F", "F", "F", "F", "Ir", "Ir", "Ir", "Ir", "Ir", "Ir", "Ir", "Ir", "Ir", "Ir", "Ir", "Ir", "Ir", "Ir", "Ir", "Ir", "Ir", "Ir", "Ir", "Ir", "Ir", "Ir", "Ir", "Ir", "Ir", "Ir", "Ir", "Ir", "Ir", "Ir", "Ir", "Ir", "Ir", "Ir", "Ir", "Ir", "Ir", "Ir", "Ir", "Ir", "Ir", "Ir", "Ir", "Ir", "Ir", "Ir", "Ir", "Ir", "Ir", "Ir", "Ir", "Ir", "Ir", "Ir", "Ir", "Ir", "Ir", "Ir", "Ir", "Ir", "Ir", "Ir", "Ir", "Ir", "Ir", "Ir", "Ir", "Ir"], "positions_angstrom": [[2.521, 3.184, 5.501], [2.521, 10.023, 5.501], [2.521, 16.861, 5.501], [2.522, 0.232, 5.5], [2.522, 7.071, 5.5], [2.522, 13.909, 5.5], [0.271, 5.128, 6.167], [0.271, 11.967, 6.167], [0.271, 18.805, 6.167], [3.981, 1.709, 6.3], [3.981, 8.547, 6.3], [3.981, 15.386, 6.3], [2.376, 5.128, 6.665], [2.376, 11.966, 6.665], [2.376, 18.805, 6.665], [6.081, 1.709, 6.825], [6.081, 8.548, 6.825], [6.081, 15.386, 6.825], [4.338, 3.858, 6.897], [4.338, 10.697, 6.897], [4.338, 17.535, 6.897], [4.338, 6.398, 6.897], [4.338, 13.237, 6.897], [4.338, 20.075, 6.897], [1.156, 3.779, 8.04], [1.156, 10.618, 8.04], [1.156, 17.456, 8.04], [1.156, 6.478, 8.039], [1.156, 13.316, 8.039], [1.156, 20.155, 8.039], [3.018, 1.71, 8.199], [3.018, 8.548, 8.199], [3.018, 15.386, 8.199], [5.627, 5.129, 8.245], [5.627, 11.967, 8.245], [5.627, 18.805, 8.245], [0.832, 1.71, 8.853], [0.832, 8.548, 8.853], [0.832, 15.386, 8.853], [3.321, 5.129, 8.955], [3.321, 11.967, 8.955], [3.321, 18.806, 8.955], [5.308, 2.987, 9.094], [5.308, 9.826, 9.094], [5.308, 16.664, 9.094], [5.308, 0.432, 9.094], [5.308, 7.271, 9.094], [5.308, 14.109, 9.094], [2.173, 2.99, 10.255], [2.18, 9.822, 10.26], [2.164, 16.668, 10.258], [2.162, 0.437, 10.258], [2.208, 7.268, 10.255], [2.179, 14.109, 10.26], [0.228, 5.125, 10.421], [0.222, 11.963, 10.433], [0.202, 18.809, 10.421], [4.044, 1.709, 10.55], [4.071, 8.557, 10.576], [4.038, 15.39, 10.582], [2.441, 5.133, 10.995], [2.426, 11.97, 10.994], [2.404, 18.819, 11.0], [6.252, 1.713, 11.155], [6.299, 8.507, 11.134], [6.245, 15.39, 11.146], [4.298, 3.851, 11.374], [4.298, 10.717, 11.356], [4.258, 17.555, 11.394], [4.32, 6.401, 11.415], [4.28, 13.243, 11.468], [4.295, 20.096, 11.371], [1.256, 3.861, 12.518], [1.321, 10.722, 12.538], [1.232, 17.567, 12.521], [1.299, 6.356, 12.517], [1.24, 13.234, 12.551], [1.222, 20.069, 12.521], [3.035, 1.714, 12.521], [3.082, 8.55, 12.542], [2.994, 15.406, 12.533], [5.681, 5.088, 12.691], [5.692, 11.912, 12.739], [5.627, 18.816, 12.715], [0.97, 1.716, 13.132], [1.013, 8.528, 13.134], [0.919, 15.417, 13.13], [3.692, 5.103, 13.673], [3.776, 11.741, 13.784], [3.616, 19.036, 13.681], [5.523, 3.021, 13.63], [5.595, 9.784, 13.449], [5.47, 16.786, 13.577], [5.567, 0.366, 13.664], [5.671, 7.077, 13.716], [5.523, 14.083, 13.672], [8.443, 21.971, 15.913], [5.904, 20.725, 15.856], [9.524, 19.519, 15.794], [7.367, 24.328, 15.938], [11.058, 23.136, 15.868], [8.801, 28.006, 15.922], [6.28, 26.743, 15.862], [9.915, 25.569, 15.816], [7.702, 30.384, 15.957], [5.065, 29.176, 15.912], [9.151, 34.044, 15.931], [6.609, 32.753, 15.961], [10.311, 31.602, 15.844], [8.076, 36.431, 15.954], [5.471, 35.186, 15.875], [6.983, 38.804, 15.941], [10.698, 37.608, 15.883], [10.346, 21.33, 17.673], [7.736, 20.121, 17.676], [5.113, 18.935, 17.697], [9.296, 23.797, 17.694], [6.555, 22.524, 17.72], [10.705, 27.37, 17.682], [8.08, 26.172, 17.69], [5.468, 24.976, 17.692], [9.607, 29.822, 17.698], [6.962, 28.59, 17.735], [11.072, 33.4, 17.711], [8.498, 32.225, 17.73], [5.769, 30.973, 17.704], [9.991, 35.817, 17.716], [7.328, 34.607, 17.736], [8.938, 38.268, 17.697], [6.153, 36.981, 17.702], [8.463, 21.942, 19.587], [5.843, 20.735, 19.587], [9.586, 19.528, 19.587], [7.34, 24.356, 19.587], [11.084, 23.149, 19.587], [8.838, 27.976, 19.587], [6.217, 26.769, 19.587], [9.961, 25.562, 19.587], [7.714, 30.389, 19.587], [5.094, 29.183, 19.587], [9.212, 34.01, 19.587], [6.591, 32.803, 19.587], [10.335, 31.596, 19.587], [8.089, 36.423, 19.587], [5.468, 35.216, 19.587], [6.966, 38.837, 19.587], [10.71, 37.63, 19.587], [10.335, 21.339, 21.504], [7.714, 20.132, 21.504], [5.094, 18.925, 21.504], [9.212, 23.752, 21.504], [6.591, 22.545, 21.504], [10.709, 27.372, 21.504], [8.089, 26.166, 21.504], [5.468, 24.959, 21.504], [9.586, 29.786, 21.504], [6.966, 28.579, 21.504], [11.084, 33.406, 21.504], [8.463, 32.2, 21.504], [5.843, 30.993, 21.504], [9.961, 35.82, 21.504], [7.34, 34.613, 21.504], [8.838, 38.234, 21.504], [6.217, 37.027, 21.504]]}, "structure_relaxed_by_DFT": {"cell_angstrom": [[6.364, 0.0, 0.0], [0.0, 20.515, 0.0], [0.0, 0.0, 27.004]], "elements": ["F", "F", "F", "F", "F", "F", "F", "F", "F", "Y", "Y", "Y", "Y", "Y", "Y", "F", "F", "F", "F", "F", "F", "F", "F", "F", "F", "F", "F", "F", "F", "F", "F", "F", "F", "Y", "Y", "Y", "Y", "Y", "Y", "F", "F", "F", "F", "F", "F", "F", "F", "F", "F", "F", "F", "F", "F", "F", "F", "F", "F", "Y", "Y", "Y", "Y", "Y", "Y", "F", "F", "F", "F", "F", "F", "F", "F", "F", "F", "F", "F", "F", "F", "F", "F", "F", "F", "Y", "Y", "Y", "Y", "Y", "Y", "F", "F", "F", "F", "F", "F", "F", "F", "F", "Ir", "Ir", "Ir", "Ir", "Ir", "Ir", "Ir", "Ir", "Ir", "Ir", "Ir", "Ir", "Ir", "Ir", "Ir", "Ir", "Ir", "Ir", "Ir", "Ir", "Ir", "Ir", "Ir", "Ir", "Ir", "Ir", "Ir", "Ir", "Ir", "Ir", "Ir", "Ir", "Ir", "Ir", "Ir", "Ir", "Ir", "Ir", "Ir", "Ir", "Ir", "Ir", "Ir", "Ir", "Ir", "Ir", "Ir", "Ir", "Ir", "Ir", "Ir", "Ir", "Ir", "Ir", "Ir", "Ir", "Ir", "Ir", "Ir", "Ir", "Ir", "Ir", "Ir", "Ir", "Ir", "Ir", "Ir", "Ir"], "positions_angstrom": [[2.521, 3.184, 5.501], [2.521, 10.023, 5.501], [2.521, 16.861, 5.501], [2.522, 0.232, 5.5], [2.522, 7.071, 5.5], [2.522, 13.909, 5.5], [0.271, 5.128, 6.167], [0.271, 11.967, 6.167], [0.271, 18.805, 6.167], [3.981, 1.709, 6.3], [3.981, 8.547, 6.3], [3.981, 15.386, 6.3], [2.376, 5.128, 6.665], [2.376, 11.966, 6.665], [2.376, 18.805, 6.665], [6.081, 1.709, 6.825], [6.081, 8.548, 6.825], [6.081, 15.386, 6.825], [4.338, 3.858, 6.897], [4.338, 10.697, 6.897], [4.338, 17.535, 6.897], [4.338, 6.398, 6.897], [4.338, 13.237, 6.897], [4.338, 20.075, 6.897], [1.156, 3.779, 8.04], [1.156, 10.618, 8.04], [1.156, 17.456, 8.04], [1.156, 6.478, 8.039], [1.156, 13.316, 8.039], [1.156, 20.155, 8.039], [3.018, 1.71, 8.199], [3.018, 8.548, 8.199], [3.018, 15.386, 8.199], [5.627, 5.129, 8.245], [5.627, 11.967, 8.245], [5.627, 18.805, 8.245], [0.832, 1.71, 8.853], [0.832, 8.548, 8.853], [0.832, 15.386, 8.853], [3.321, 5.129, 8.955], [3.321, 11.967, 8.955], [3.321, 18.806, 8.955], [5.308, 2.987, 9.094], [5.308, 9.826, 9.094], [5.308, 16.664, 9.094], [5.308, 0.432, 9.094], [5.308, 7.271, 9.094], [5.308, 14.109, 9.094], [2.174, 2.995, 10.242], [2.181, 9.824, 10.244], [2.167, 16.673, 10.242], [2.165, 0.437, 10.241], [2.213, 7.262, 10.24], [2.178, 14.108, 10.246], [0.238, 5.116, 10.394], [0.235, 11.972, 10.399], [0.219, 18.809, 10.386], [4.047, 1.712, 10.528], [4.073, 8.562, 10.563], [4.042, 15.388, 10.564], [2.456, 5.136, 11.016], [2.438, 11.973, 11.013], [2.427, 18.822, 11.016], [6.256, 1.716, 11.129], [6.312, 8.5, 11.086], [6.252, 15.402, 11.118], [4.314, 3.848, 11.341], [4.308, 10.727, 11.301], [4.273, 17.558, 11.346], [4.333, 6.401, 11.378], [4.288, 13.249, 11.434], [4.312, 20.1, 11.322], [1.237, 3.855, 12.49], [1.296, 10.721, 12.497], [1.221, 17.577, 12.483], [1.268, 6.359, 12.479], [1.231, 13.242, 12.526], [1.213, 20.078, 12.474], [3.048, 1.716, 12.473], [3.067, 8.545, 12.496], [2.999, 15.416, 12.488], [5.676, 5.086, 12.671], [5.688, 11.914, 12.727], [5.634, 18.822, 12.669], [0.996, 1.713, 13.115], [1.003, 8.537, 13.108], [0.936, 15.437, 13.118], [3.63, 5.087, 13.542], [3.696, 11.736, 13.64], [3.568, 19.023, 13.546], [5.493, 2.996, 13.599], [5.54, 9.752, 13.336], [5.434, 16.801, 13.52], [5.54, 0.368, 13.587], [5.621, 7.103, 13.646], [5.48, 14.136, 13.579], [8.407, 21.962, 15.857], [5.908, 20.714, 15.73], [9.458, 19.518, 15.678], [7.359, 24.333, 15.856], [11.007, 23.125, 15.719], [8.762, 27.997, 15.831], [6.255, 26.721, 15.766], [9.882, 25.575, 15.691], [7.656, 30.374, 15.875], [5.04, 29.174, 15.766], [9.123, 34.048, 15.826], [6.553, 32.725, 15.864], [10.302, 31.62, 15.713], [8.032, 36.422, 15.897], [5.462, 35.15, 15.738], [6.964, 38.796, 15.851], [10.65, 37.582, 15.732], [10.35, 21.328, 17.536], [7.69, 20.107, 17.561], [5.056, 18.915, 17.553], [9.312, 23.803, 17.555], [6.474, 22.5, 17.577], [10.684, 27.357, 17.545], [8.062, 26.164, 17.578], [5.43, 24.958, 17.559], [9.596, 29.802, 17.56], [6.908, 28.564, 17.606], [11.025, 33.382, 17.582], [8.51, 32.23, 17.589], [5.697, 30.939, 17.568], [9.991, 35.814, 17.582], [7.271, 34.575, 17.595], [8.956, 38.287, 17.558], [6.074, 36.96, 17.554], [8.436, 21.93, 19.464], [5.815, 20.724, 19.464], [9.559, 19.517, 19.464], [7.312, 24.344, 19.464], [11.056, 23.137, 19.464], [8.81, 27.964, 19.464], [6.189, 26.758, 19.464], [9.933, 25.551, 19.464], [7.687, 30.378, 19.464], [5.066, 29.171, 19.464], [9.184, 33.998, 19.464], [6.564, 32.792, 19.464], [10.308, 31.585, 19.464], [8.061, 36.412, 19.464], [5.441, 35.205, 19.464], [6.938, 38.825, 19.464], [10.682, 37.619, 19.464], [10.307, 21.327, 21.381], [7.687, 20.12, 21.381], [5.066, 18.914, 21.381], [9.184, 23.741, 21.381], [6.564, 22.534, 21.381], [10.682, 27.361, 21.381], [8.061, 26.154, 21.381], [5.441, 24.948, 21.381], [9.559, 29.775, 21.381], [6.938, 28.568, 21.381], [11.056, 33.395, 21.381], [8.436, 32.188, 21.381], [5.815, 30.981, 21.381], [9.933, 35.808, 21.381], [7.312, 34.602, 21.381], [8.81, 38.222, 21.381], [6.189, 37.015, 21.381]]}, "run_times": ["search of a film's placings with PET-MAD (164 atoms): 174 s on 16 vCPUs (AMD EPYC).", "r²SCAN+rVV10 relaxation of a slab, 5 runs (68 to 164 atoms): 64 to 807 s each on 16 vCPUs (AMD EPYC).", "r²SCAN+rVV10 levels of a slab (164 atoms): 129 s on 16 vCPUs (AMD EPYC)."]}